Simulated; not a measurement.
{"formula": "CrSi", "space_group": "P2_13", "property": "formation and cohesive energy", "units": {"formation energy": "eV per atom", "cohesive energy": "eV per atom"}, "notes": ["The measured volume is a single paper's, mostly at room temperature, and other papers' can differ from it by 1 or 2%.", "These energies are for 0 K, without zero-point motion, and without spin–orbit coupling unless their method names it.", "The starting structure is a measured one from the Crystallography Open Database, with 8 atoms in the primitive cell.", "Each ground state has the lowest of a few collinear magnetic orders, which needn't be the real crystal's.", "A method without structure_from relaxed the crystal itself. Its time sums all of its runs on this crystal, with any search of magnetic orders. A method with structure_from starts from that ground state, whose runs its time leaves out, and so does one with relaxed_again_from, which then relaxes the crystal by its own method. Runs on elements and free atoms, which many crystals share, are mostly left out too. Machines differ, so like runs' times can differ severalfold. K-points are counted before symmetry."], "calculated": {"learned potentials": [{"method": "MACE-MPA-0 (a learned potential that was trained on PBE), at its own relaxed structure and not DFT's", "program": "UPET 0.3.1; MACE 0.3.16; ASE 3.30", "values": {"formation energy": -0.309}, "vCPU_hours": 0.34, "longest_run": "The learned potentials MACE-MPA-0, PET-MAD, PET-OMat and PET-OMATPES, relaxation in each (22 atoms): 37 s on 4 vCPUs (AMD EPYC)", "time_is_shared_with": ["PET-OMATPES", "PET-OMat"]}, {"method": "PET-OMat (a learned potential that was trained on PBE), at its own relaxed structure and not DFT's", "program": "UPET 0.3.1; MACE 0.3.16; ASE 3.30", "values": {"formation energy": -0.29}, "vCPU_hours": 0.34, "longest_run": "The learned potentials MACE-MPA-0, PET-MAD, PET-OMat and PET-OMATPES, relaxation in each (22 atoms): 37 s on 4 vCPUs (AMD EPYC)", "time_is_shared_with": ["PET-OMATPES", "MACE-MPA-0"]}, {"method": "PET-OMATPES (a learned potential that was trained on r²SCAN), at its own relaxed structure and not DFT's", "program": "UPET 0.3.1; MACE 0.3.16; ASE 3.30", "notes": ["In our tests against r²SCAN, PET-OMATPES's formation energies were typically 0.2 eV too low for each Cr (with a scatter of 0.15)."], "values": {"formation energy": -0.272}, "vCPU_hours": 0.34, "longest_run": "The learned potentials MACE-MPA-0, PET-MAD, PET-OMat and PET-OMATPES, relaxation in each (22 atoms): 37 s on 4 vCPUs (AMD EPYC)", "time_is_shared_with": ["PET-OMat", "MACE-MPA-0"]}], "the local density approximation": [{"method": "LDA", "program": "our DFT code", "notes": ["Its PAW files were made for PBE, and in tests two programs' LDA formation energies typically differed by 0.01 eV per atom, and by 0.02 in oxides."], "values": {"formation energy": -0.359}, "volume_above_measured_percent": -6.7, "magnetic_order": "none", "vCPU_hours": 0.45, "longest_run": "Our DFT code, LDA single point (16 atoms, 216 k-points, spin-polarised, light settings): 22 s on 16 vCPUs (Intel Xeon)"}], "GGAs": [{"method": "AM05", "program": "VASP 6.6.1", "values": {"formation energy": -0.412}, "volume_above_measured_percent": -5.0, "magnetic_order": "none"}, {"method": "BLYP", "program": "our DFT code", "values": {"formation energy": -0.016}, "volume_above_measured_percent": 2.9, "magnetic_order": "ferromagnetic, undecided", "vCPU_hours": 0.82, "longest_run": "Our DFT code, BLYP single point (8 atoms, 432 k-points, spin-polarised, light settings): 37 s on 4 vCPUs (AMD EPYC)"}, {"method": "PBE", "program": "VASP 6.6.1", "values": {"formation energy": -0.284}, "volume_above_measured_percent": -1.6, "magnetic_order": "ferromagnetic, undecided"}, {"method": "PBE", "program": "our DFT code", "values": {"formation energy": -0.286}, "volume_above_measured_percent": -1.7, "magnetic_order": "ferromagnetic, undecided", "vCPU_hours": 0.64, "longest_run": "Our DFT code, PBE single point (16 atoms, 216 k-points, spin-polarised, light settings): 27 s on 16 vCPUs (Intel Xeon)"}, {"method": "PBEsol", "program": "our DFT code", "values": {"formation energy": -0.366}, "volume_above_measured_percent": -4.6, "magnetic_order": "none", "vCPU_hours": 0.78, "longest_run": "Our DFT code, PBEsol relaxation (8 atoms, 432 k-points, spin-polarised, 7 steps): 42 s on 16 vCPUs (AMD EPYC)"}, {"method": "PBEsol", "program": "VASP 6.6.1", "values": {"formation energy": -0.367}, "volume_above_measured_percent": -4.5, "magnetic_order": "none"}, {"method": "revPBE", "program": "our DFT code", "values": {"formation energy": -0.262}, "volume_above_measured_percent": -0.2, "magnetic_order": "ferromagnetic, undecided", "vCPU_hours": 1.6, "longest_run": "Our DFT code, revPBE single point (16 atoms, 512 k-points, spin-polarised): 80 s on 16 vCPUs (Intel Xeon)"}, {"method": "RPBE", "program": "our DFT code", "values": {"formation energy": -0.252}, "volume_above_measured_percent": 0.5, "magnetic_order": "ferromagnetic, undecided", "vCPU_hours": 1.6, "longest_run": "Our DFT code, RPBE single point (8 atoms, 432 k-points, spin-polarised, light settings): 1.9 min on 16 vCPUs (Intel Xeon)"}], "GGAs with dispersion forces": [{"method": "BEEF-vdW", "program": "VASP 6.6.1", "values": {"formation energy": -0.261}, "volume_above_measured_percent": -1.6, "magnetic_order": "ferromagnetic, undecided"}, {"method": "optB86b-vdW", "program": "VASP 6.6.1", "values": {"formation energy": -0.264}, "volume_above_measured_percent": -2.7, "magnetic_order": "none"}, {"method": "optB88-vdW", "program": "VASP 6.6.1", "values": {"formation energy": -0.164}, "volume_above_measured_percent": -1.1, "magnetic_order": "ferromagnetic, undecided"}, {"method": "PBE+D3", "program": "our DFT code", "values": {"formation energy": -0.385}, "volume_above_measured_percent": -5.0, "magnetic_order": "none", "vCPU_hours": 0.73, "longest_run": "Our DFT code, PBE+D3 single point (16 atoms, 216 k-points, spin-polarised, light settings): 35 s on 16 vCPUs (Intel Xeon)"}, {"method": "rev-vdW-DF2", "program": "VASP 6.6.1", "values": {"formation energy": -0.262}, "volume_above_measured_percent": -2.6, "magnetic_order": "none"}, {"method": "revPBE+D3", "program": "our DFT code", "values": {"formation energy": -0.461}, "volume_above_measured_percent": -6.8, "magnetic_order": "none", "vCPU_hours": 0.66, "longest_run": "Our DFT code, revPBE+D3 relaxation (8 atoms, 432 k-points, spin-polarised, 8 steps): 24 s on 16 vCPUs (AMD EPYC)"}, {"method": "rVV10", "program": "VASP 6.6.1", "values": {"formation energy": -0.18}, "volume_above_measured_percent": -0.9, "magnetic_order": "none"}, {"method": "vdW-DF-cx", "program": "VASP 6.6.1", "values": {"formation energy": -0.311}, "volume_above_measured_percent": -3.6, "magnetic_order": "none"}, {"method": "vdW-DF2", "program": "VASP 6.6.1", "values": {"formation energy": 0.049}, "volume_above_measured_percent": 3.8, "magnetic_order": "ferromagnetic, undecided"}, {"method": "vdW-DF3-opt2", "program": "VASP 6.6.1", "values": {"formation energy": -0.27}, "volume_above_measured_percent": -2.9, "magnetic_order": "none"}, {"method": "BEEF-vdW, with its ensemble's spread", "program": "VASP 6.6.1", "relaxed_again_from": "r²SCAN", "magnetic_order_of_its_ground_state": "ferrimagnetic, undecided", "uncertainty_of_the_calculation": {"formation energy": 0.21}, "values": {"formation energy": -0.261}}], "meta-GGAs": [{"method": "LAK", "program": "VASP 6.6.1", "values": {"formation energy": -0.028}, "volume_above_measured_percent": 3.3, "magnetic_order": "antiferromagnetic, undecided"}, {"method": "MS2", "program": "VASP 6.6.1", "notes": ["In our tests on magnetic metals, MS2's runs in VASP on one structure settled in states up to 0.17 eV per atom apart."], "values": {"formation energy": -0.103}, "volume_above_measured_percent": -1.8, "magnetic_order": "ferromagnetic, undecided"}, {"method": "OFR2", "program": "VASP 6.6.1", "notes": ["In our tests this functional took one or more elements, which it isn't run on, to energies that seem too low by over 0.1 eV per atom. A compound could do the same."], "values": {"formation energy": -0.221}, "volume_above_measured_percent": -3.2, "magnetic_order": "ferromagnetic, undecided"}, {"method": "revTPSS", "program": "VASP 6.6.1", "notes": ["In our tests this functional took one or more elements, which it isn't run on, to energies that seem too low by over 0.1 eV per atom. A compound could do the same."], "values": {"formation energy": -0.379}, "volume_above_measured_percent": -4.1, "magnetic_order": "ferromagnetic, undecided"}, {"method": "r²SCAN", "program": "our DFT code", "values": {"formation energy": -0.168, "cohesive energy": 4.25}, "volume_above_measured_percent": 0.0, "magnetic_order": "ferrimagnetic, undecided", "vCPU_hours": 1.8, "H100_GPU_hours": 0.0036, "longest_run": "Our DFT code, r²SCAN relaxation (16 atoms, 196 k-points, spin-polarised, 7 steps): 1.8 min on 16 vCPUs (AMD EPYC)"}, {"method": "r²SCAN", "program": "VASP 6.6.1", "values": {"formation energy": -0.165, "cohesive energy": 4.24}, "volume_above_measured_percent": 0.1, "magnetic_order": "ferrimagnetic, undecided"}, {"method": "r²SCAN+D3", "program": "our DFT code", "values": {"formation energy": -0.22}, "volume_above_measured_percent": -1.8, "magnetic_order": "ferrimagnetic, undecided", "vCPU_hours": 1.8, "longest_run": "Our DFT code, r²SCAN+D3 single point with band energies (8 atoms, 1,024 k-points, bands at 342 k-points, spin-polarised): 53 s on 16 vCPUs (Intel Xeon)"}, {"method": "r²SCAN+D4", "program": "our DFT code", "values": {"formation energy": -0.207}, "volume_above_measured_percent": -1.2, "magnetic_order": "ferrimagnetic, undecided", "vCPU_hours": 2.5, "longest_run": "Our DFT code, r²SCAN+D4 relaxation (16 atoms, 196 k-points, spin-polarised, 7 steps): 79 s on 16 vCPUs (Intel Xeon)"}, {"method": "r²SCAN+rVV10", "program": "our DFT code", "values": {"formation energy": -0.191, "cohesive energy": 4.47}, "volume_above_measured_percent": -0.7, "magnetic_order": "ferrimagnetic, undecided", "vCPU_hours": 2.3, "longest_run": "Our DFT code, r²SCAN+rVV10 relaxation (16 atoms, 196 k-points, spin-polarised, 8 steps): 62 s on 16 vCPUs (Intel Xeon)"}, {"method": "SCAN", "program": "VASP 6.6.1", "values": {"formation energy": -0.165}, "volume_above_measured_percent": -0.7, "magnetic_order": "antiferromagnetic"}], "hybrid functionals": [{"method": "B3LYP", "program": "our DFT code", "values": {"formation energy": 0.17}, "volume_above_measured_percent": 5.5, "magnetic_order": "ferrimagnetic, undecided", "vCPU_hours": 8.0, "H100_GPU_hours": 0.0036, "longest_run": "Our DFT code, B3LYP relaxation (8 atoms, 128 k-points, spin-polarised, 5 steps): 7.3 min on 16 vCPUs (AMD EPYC)"}, {"method": "HSE06", "program": "our DFT code", "values": {"formation energy": 0.007}, "volume_above_measured_percent": 2.7, "magnetic_order": "ferrimagnetic, undecided", "vCPU_hours": 4.4, "H100_GPU_hours": 0.0036, "longest_run": "Our DFT code, HSE06 relaxation (8 atoms, 128 k-points, spin-polarised, 5 steps): 4.1 min on 16 vCPUs (AMD EPYC)"}, {"method": "HSE06+D3", "program": "our DFT code", "values": {"formation energy": -0.136}, "volume_above_measured_percent": -2.5, "magnetic_order": "ferrimagnetic, undecided", "vCPU_hours": 5.6, "longest_run": "Our DFT code, HSE06+D3 relaxation (8 atoms, 128 k-points, spin-polarised, 5 steps): 4.7 min on 16 vCPUs (AMD EPYC)"}, {"method": "HSEsol", "program": "our DFT code", "values": {"formation energy": -0.083}, "volume_above_measured_percent": -0.5, "magnetic_order": "ferrimagnetic, undecided", "vCPU_hours": 4.9, "H100_GPU_hours": 0.0036, "longest_run": "Our DFT code, HSEsol relaxation (8 atoms, 128 k-points, spin-polarised, 5 steps): 3.6 min on 16 vCPUs (AMD EPYC)"}, {"method": "PBE0", "program": "our DFT code", "values": {"formation energy": 0.004}, "volume_above_measured_percent": 2.2, "magnetic_order": "ferrimagnetic, undecided", "vCPU_hours": 13, "H100_GPU_hours": 0.0036, "longest_run": "Our DFT code, PBE0 relaxation (8 atoms, 128 k-points, spin-polarised, 5 steps): 14 min on 16 vCPUs (Intel Xeon)"}, {"method": "r²SCAN0", "program": "our DFT code", "values": {"formation energy": 0.112}, "volume_above_measured_percent": 3.0, "magnetic_order": "ferrimagnetic, undecided", "vCPU_hours": 7.4, "H100_GPU_hours": 0.0036, "longest_run": "Our DFT code, r²SCAN0 single point (8 atoms, 128 k-points, spin-polarised): 7.6 min on 16 vCPUs (AMD EPYC)"}, {"method": "r²SCANh", "program": "our DFT code", "values": {"formation energy": -0.06}, "volume_above_measured_percent": 1.3, "magnetic_order": "ferrimagnetic, undecided", "vCPU_hours": 5.7, "H100_GPU_hours": 0.0036, "longest_run": "Our DFT code, r²SCANh relaxation (8 atoms, 128 k-points, spin-polarised, 4 steps): 3.6 min on 16 vCPUs (AMD EPYC)"}], "the RPA": [{"method": "RPA", "program": "VASP 6.6.1", "structure_from": "r²SCAN", "magnetic_order_of_its_ground_state": "ferrimagnetic, undecided", "uncertainty_of_the_calculation": {"formation energy": 0.05, "cohesive energy": 0.08}, "notes": ["In our two tests on magnetic alloys the RPA was no surer than r²SCAN.", "The RPA's orbitals, r²SCAN's and not PBEsol's, were chosen here partly because they matched measured energies and volumes slightly better, in tests that may have included this crystal."], "values": {"formation energy": -0.2, "cohesive energy": 4.24}}]}, "without_a_value": [{"methods": ["PBE+U in our DFT code"], "why": "Our set-up doesn't run it: PBE+U's Hubbard U and elements' energies were fitted to oxides, and don't hold in an alloy."}, {"methods": ["r²SCAN-L in VASP"], "why": "It gave no result. The electrons settled in another state when the bands were calculated."}, {"methods": ["AFQMC on cohesion, on r²SCAN in our DFT code"], "why": "Our set-up doesn't run it: As it's set up here, AFQMC walks closed shells at one k-point, so it takes only an insulator without moments, and this crystal isn't one."}, {"methods": ["diffusion Monte Carlo on cohesion, on r²SCAN in our DFT code"], "why": "Our set-up doesn't run it: As it's set up here, diffusion Monte Carlo takes only an insulator without moments, and this crystal isn't one."}], "notes_on_the_results": {"notes_on_several_methods": [{"methods": ["BEEF-vdW, with its ensemble's spread", "r²SCAN in our DFT code", "r²SCAN in VASP 6.6.1", "r²SCAN+D3", "r²SCAN+D4", "r²SCAN+rVV10", "HSE06+D3", "HSEsol", "r²SCANh", "RPA"], "note": "Its ground state is ferrimagnetic by opposed spins, unequal in size or number, on sites that are all alike in the starting structure."}]}}